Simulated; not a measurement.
{"formula": "CuZnTi(PO4)3", "space_group": "R3c", "property": "vacancy", "of": {"defect": "Cu vacancy", "ends_as": "Zn on Cu's site beside a vacancy of Zn", "charge": 0}, "method": {"name": "r²SCAN supercell, relaxed in a fixed cell", "program": "dft", "known_error": "In 25 pure metals the vacancy's energy was 0.3 eV from the measured one on average and up to 1.1 eV off, and five vacancies other than O's in compounds with a gap were 0.2 to 1.1 eV too low; no alloy or metallic compound was checked, and of magnetic compounds only two oxides, whose O vacancies were 0.3 and 0.9 eV too high."}, "notes": ["It is in an antiferromagnetic supercell of 72 atoms that repeats every 8.5 Å.", "In the compound the chemical potential of Cu is at most its element's, and wherever it is lower, the vacancy costs less by as much.", "Only the neutral defect was calculated, though in a crystal with a gap a charged one may cost less.", "The remaining notes are on the crystal's structure and ground state.", "r²SCAN can choose the wrong magnetic order, or give one to a crystal that really has none."], "caution": "Some of these results are doubtful; see the notes after them.", "structure": {"cell": {"a": 8.504, "c": 20.391}, "sites": [["Cu", "6a", 0, 0, 0.0017], ["Zn", "6a", 0, 0, 0.142], ["Ti", "6a", 0, 0, 0.2876], ["P", "18b", 0.0408, 0.3722, 0.0624], ["O", "18b", 0.0179, 0.1811, 0.0683], ["O", "18b", 0.1336, 0.4684, 0.1248], ["O", "18b", 0.1477, 0.4754, 0.001], ["O", "18b", 0.1692, 0.4827, 0.3866]], "relaxed_in": "r²SCAN", "starting_structure": "a calculated one from the Materials Project"}, "values": {"formation_energy_with_its_atom_put_in_its_element_eV": 4.98, "the_same_with_no_atom_moved_eV": 7.3, "element_as": "fcc Cu (space group Fm-3m)", "change_of_net_moment_muB": 1.0}, "ground_state": {"method": "r²SCAN", "program": "dft", "energy_above_hull_meV_per_atom": 62, "magnetic_order": "antiferromagnetic"}, "notes_on_the_results": {"notes": ["Relaxing moves the nearest atoms: 6 O by 0.04 Å outwards. One Zn atom moves into the empty site and leaves its own, so the defect is an antisite beside a vacancy of Zn. The distances that shorten by 0.4 Å or more, to under 3.6 Å, are 3 O–Zn from 4.11 to 1.96 Å and 3 P–Zn from 5.61 to 3.32 Å.", "The crystal's gap in r²SCAN is 1.10 eV, and the vacancy leaves 2.0 empty states in it, about 0.8 eV above the valence band, and 3.0 empty states about 0.3 eV above the valence band.", "Many real oxides, nitrides and halides trap a hole on one or two anions beside a cation's vacancy, and a functional without exact exchange tends to spread it. So such a vacancy's empty levels may lie much deeper in the gap, and nothing here shows that it is a shallow acceptor.", "A learned potential (PET-OMat) gave DFT its first guess, and found no other low minimum by pushing the atoms around this vacancy. From the undistorted crystal, DFT reached the same energy. Four further starting structures for DFT had a new bond between two of the vacancy's anions. Those gave no clearly lower form. Also relaxed: the same site from a starting structure with bonded anions, 1.54 eV higher (its largest move is O's 0.77 Å); the same site from a starting structure with bonded anions, 1.68 eV higher (its largest move is Zn's 0.38 Å).", "The remaining notes are on the crystal's structure and ground state.", "Without a U, the gap in r²SCAN of a compound with moments on an open d shell can be several times too narrow."]}, "run_times": {"this_property": ["The learned potential PET-OMat, relaxations of a supercell with a vacancy (71 atoms, 1 defect position): 2.0 min on 16 vCPUs (AMD EPYC).", "r²SCAN relaxation in a fixed cell, 8 runs (16 k-points, spin-polarised): from 27 s (72 atoms, 7 steps) to 5.0 min (71 atoms, 13 steps) on 16 vCPUs, summing to 21 min.", "r²SCAN single point, 8 runs (spin-polarised): from 13 s (36 atoms, 32 k-points) to 34 s (71 atoms, 16 k-points) on 16 vCPUs, summing to 3.4 min.", "Together these used 7.1 vCPU-hours.", "Its runs, timed or not, include those on the perfect crystal, but not any shared ones behind its element's energy."]}}